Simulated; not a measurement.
{"formula": "ZrHI3", "space_group": "Ima2", "property": "relaxed structure and formation energy", "method": {"name": "r²SCAN+rVV10", "program": "our DFT code", "known_error": "On molecular and organic crystals with hydrogen in our tests, none with a Hubbard U, it put 14 formation energies 0.1 eV per atom below their measured enthalpies, and made volumes 5% too small, on average. Its competing phases and elements may have used any of our builds. Put on one zero, their energies agreed within 0.13 meV per atom in nine of ten, but about one magnetic run in fifty ended in another state."}, "notes": ["A learned potential took the relaxation's first steps, and DFT finished it. No distortion of lower symmetry was looked for, except any that an order of spins or orbitals brings, so the crystal may be unstable against one.", "The values with spin–orbit coupling rest on a further run, with no atom moved. All the others leave it out. In our tests on six compounds, our DFT code and VASP differed by 0.01 eV per atom on average in the coupling's effect on the formation energy.", "The hull is built from a list of measured and predicted phases of these elements, in the same method. Most of those were relaxed by a learned potential and then loosely by DFT, which in a few left the potential's cell as it was.", "In our tests the cohesive energies of 22 transition metals missed by 0.4 eV per atom on average, and a compound carries its elements' errors in proportion.", "The formation energy leaves out zero-point energy, which matters with so much hydrogen.", "A label such as I1 counts that element's sites, in the structure's order.", "Our list of phases has no other structure of this formula, so none was compared.", "The gap of a halide in r²SCAN+rVV10 is typically 25 to 35% too narrow, by our tests.", "With spin–orbit coupling a gap in r²SCAN+rVV10 is usually too narrow, so it needn't be nearer the real one than the gap without."], "values": {"formation_energy_eV_per_atom": -0.843, "energy_above_hull_meV_per_atom": 52, "cohesive_energy_eV_per_atom": 3.38, "band_gap_eV": 2.2, "gap_is_direct": true, "least_direct_gap_eV": 2.2, "density_g_per_cm3": 3.74, "volume_Å3_per_atom": 42.01, "magnetic_order": "none", "formation_energy_with_spin_orbit_eV_per_atom": -0.832, "band_gap_with_spin_orbit_eV": 2.05, "least_direct_gap_with_spin_orbit_eV": 2.1, "dimensions_of_bonding": 1, "is_polar": true, "nearest_neighbours_Å": {"Zr–H": 1.92, "Zr–I": 2.74, "H–I": 2.89}, "neighbours": {"Zr": "2 H at 1.92 and 1.96 Å (133° apart) and 5 I (1 at 2.74, 2 at 2.91 and 2 at 2.94 Å)", "H": "2 Zr at 1.92 and 1.96 Å (128° apart)", "I1": "1 Zr at 2.74 Å", "I2": "1 H at 2.89 Å and 2 Zr at 2.91 and 2.94 Å (Zr–I–Zr 73°)"}, "shortest_distances_of_other_pairs_Å": {"Zr–Zr": 3.5}, "lowest_mixture_of_other_formulas": [{"formula": "ZrI4", "space_group": "P2/c", "share_of_atoms": 0.75, "formation_energy_eV_per_atom": -1.061, "structure_is_from": "the Materials Project"}, {"formula": "ZrH4", "space_group": "Pnma", "share_of_atoms": 0.25, "formation_energy_eV_per_atom": -0.398, "structure_is_from": "OQMD"}], "energy_above_that_mixture_meV_per_atom": 52}, "structure": {"cell": {"a": 14.013, "b": 9.38, "c": 6.392}, "sites": [["Zr", "4b", 0.25, 0.1746, 0], ["H", "4b", 0.25, 0.167, 0.3008], ["I", "4b", 0.25, 0.6099, 0.5975], ["I", "8c", 0.1081, 0.1295, 0.6669]], "relaxed_in": "r²SCAN+rVV10", "before_relaxation": {"source": "a calculated one from the Alexandria database", "space_group": "Ima2", "cell": {"a": 14.255, "b": 9.828, "c": 6.467}, "sites": [["Zr", "4b", 0.25, 0.1786, 0], ["H", "4b", 0.25, 0.1676, 0.3014], ["I", "4b", 0.25, 0.5956, 0.5886], ["I", "8c", 0.1093, 0.1362, 0.6697]]}}, "notes_on_the_results": {"notes": ["Through its 2 H and 5 I, Zr shares faces with 2 Zr.", "The strongest bonds, judged by their lengths, form chains, and the shortest contact between those is I–I at 3.88 Å.", "The formation energy is relative to ω-Zr (lower in r²SCAN+rVV10 than its usual form), H₂ molecules and solid I₂.", "No moments survive from a start with parallel spins.", "The band gap is direct, at the zone-boundary point k = (1, 0, 0). Here k is in the reciprocal axes of the conventional cell."]}, "run_times": {"relaxation_and_ground_state": ["The learned potential PET-MAD, first guess at the structure, which DFT may not use (10 atoms): 18 s on 4 vCPUs (AMD EPYC).", "Our DFT code, r²SCAN+rVV10 single point, 2 runs (10 atoms): 16 s (3×3×3 k-mesh) and 31 s (24 k-points, spin-polarised) on 4 vCPUs (Intel Xeon Platinum 8488C).", "Our DFT code, r²SCAN+rVV10 relaxation (10 atoms, 24 k-points, 9 steps): 40 s on 4 vCPUs (AMD EPYC).", "Our DFT code, r²SCAN+rVV10 relaxation (10 atoms, 96 k-points, 2 steps): 11 s on 16 vCPUs (AMD EPYC).", "Our DFT code, r²SCAN+rVV10 single point with band energies, 3 runs (10 atoms, 24 k-points): from 20 s (bands at 7 k-points) to 37 s (bands at 58 k-points) on 4 vCPUs (Intel Xeon), summing to 80 s.", "Our DFT code, r²SCAN+rVV10+SOC single point with band energies (10 atoms, 3×3×3 k-mesh, bands at 10 k-points): 86 s on 4 vCPUs (Intel Xeon Platinum 8488C).", "Our DFT code, r²SCAN+rVV10+SOC single point with band energies (10 atoms, 3×3×3 k-mesh, with a search for the band edges over many further k-points): 3 s on one H100 GPU.", "Together these used 21 vCPU-minutes and 3 s of an H100."]}}